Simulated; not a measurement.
{"formula": "Zr4Cr", "space_group": "I4/m", "property": "magnetic ground state among collinear orders", "method": {"name": "r²SCAN", "program": "dft", "known_error": "On metals of V to Ni other than oxides and halides in our tests, it told rightly whether a magnet has a net moment or is an antiferromagnet in 82 of 96, made strong magnets' net moments 14% too large on average, and gave moments to 13 of 22 that have no magnetic order. Its competing phases and elements may have used any of our builds. Put on one zero, their energies agreed within 0.13 meV per atom in nine of ten, but about one magnetic run in fifty ended in another state."}, "notes": ["The moments are spins alone, and a site's is that within a sphere whose radius is about 0.4 of its atom's shortest bond.", "r²SCAN puts the magnetic metals Cr, Fe and Co too low in energy beside many of their compounds, so one that has been made can seem unstable, most of all where that element is among its competing phases.", "Plain r²SCAN's moments in the antiferromagnetic metals that we tested were about right where the measured ones are large, but 1 to 2 μB too high where those are about 2 μB or less. Plain r²SCAN also gives moments, small or large, to many metals that have no magnetic order."], "caution": "Some of these results are doubtful; see the notes after them.", "structure": {"cell": {"a": 8.009, "c": 3.386}, "sites": [["Zr", "8h", 0.2118, 0.4091, 0], ["Cr", "2a", 0, 0, 0]], "relaxed_in": "r²SCAN", "starting_structure": "a calculated one from the Alexandria database"}, "values": {"magnetic_order": "antiferromagnetic", "kind_of_order_is_decided_in_this_method": true, "net_moment_μB_per_formula_unit": 0.0, "site_moments_μB": {"Zr": [0.2, -0.2, 0.17, -0.17], "Cr": [3.54, -3.54]}, "list_of_orders": [{"order": "the ground state's order (spins opposed in all of the Cr–Cr pairs at 3.48 Å and half at 5.83 Å)", "energy_meV_per_magnetic_atom": -72}, {"order": "spins opposed in half of the Cr–Cr pairs at 3.48 Å and 1/4 at 5.83 Å", "energy_meV_per_magnetic_atom": -59}, {"order": "spins opposed in half of the Cr–Cr pairs at 3.48 Å and 3/4 at 5.83 Å", "energy_meV_per_magnetic_atom": -23}, {"order": "spins opposed in none of the Cr–Cr pairs at 3.48 Å and all at 5.83 Å", "energy_meV_per_magnetic_atom": -22}, {"order": "parallel spins", "energy_meV_per_magnetic_atom": 0}]}, "ground_state": {"method": "r²SCAN", "program": "dft", "energy_above_hull_meV_per_atom": 116}, "notes_on_the_results": {"notes": ["By their coarse meshes of k-points, the list's energies can be several meV off.", "Spins are opposed in all of the Cr–Cr pairs at 3.39 Å. The spins form alternating (101) layers, 3.1 Å apart.", "This is the lowest state found from six collinear starts. The list's distances and energies, per Cr, are from rougher runs with fewer k-points, on the structure relaxed from parallel spins. With the two compared states relaxed and with the full k-points, this state lies 109 meV per Cr below parallel spins. The list leaves out further states, from +13.2 up.", "In its magnetic order, a distortion strains the crystal by up to 1.5% and shifts atoms by up to 0.03 Å, which is averaged out in the structure that is given."]}}